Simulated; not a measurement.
{"series": "About 12 foreign atoms per nm² between two crystals of Cu(111)", "what_changes": "their element", "about": "These values are gathered from the members' own records, and the series may have further members that aren't given here. A pair of members is compared in the methods that have both. The methods disagree on it if two put it in opposite orders, each by more than any stated margin, and it's otherwise too close to tell if one is within that margin. Signs are counted likewise. A percentage is null where the mean size is within the margin. Agreement between methods doesn't show that they're right.", "quantities": [{"quantity": "the specific resistance at 300 K, in fΩ m²", "methods_and_checks": ["Landauer transmission at zero bias between perfect leads, by plane-wave DFT, with every method on one structure. The value is 1/G − (1/G₁ + 1/G₂)/2, where G₁ and G₂ are the ballistic conductances of the two leads alone. A join with foreign atoms is in the lowest form that was found with the conductors' faces free to rearrange, and not as a process would leave it. Leads of one conductor are aligned or twinned, so their clean join has no ordinary grain boundary and little or no resistance, whereas two conductors' has its own. Its values can differ twofold between nearly tied forms, or between repeats. This method missed its lab check. On sharp joins of 27 pairs of elemental metals, the main method differed from the resistances measured in cold, mostly sputtered multilayers by a factor of 1.8 on average, with 16 too high, and several off by over threefold. A magnet counted by a quarter of the sum of its two spins' resistances. Without the 4 pairs that mix most in those samples the mean factor was 1.6. Where two pairs' measurements differ by over 75%, it ordered them rightly 83% of the time. Through a layer of h-BN it was many orders of magnitude under the one measurement, whose transferred sheet may not have been in clean contact. We found no usable measurement for a conducting liner, a residue or a compound's join."], "members": [{"member": "B", "note": "It has 12.0 per nm². From the bottom up, the repeat's layers of atoms around the B are 12 Cu / 12 Cu / 8 B + 8 Cu (over 1.1 Å) / 12 Cu / 12 Cu, with 2.1, 2.1, 2.1 and 2.1 Å between their mean heights. Those foreign atoms have 11 bonds to each other. The plane there that the fewest bonds between the leads' atoms cross has 64% as many as in the lower crystal, counting a bond as fading from 2.6 to 2.91 Å. Other forms, in r²SCAN: 0.463 (0.01 J/m² higher) and 0.463 (0.01 J/m² higher).", "r²SCAN": 0.468, "PBEsol": 0.457, "LAK": 0.488}, {"member": "C", "note": "It has 12.0 per nm². From the bottom up, the repeat's layers of atoms around the C are 12 Cu / 12 Cu / 2 C / 10 Cu + 2 C / 2 C / 11 Cu + 1 C / 1 C / 12 Cu / 12 Cu, with 2.1, 1.5, 0.7, 1.1, 1.1, 0.8, 1.3 and 2.1 Å between their mean heights. Those foreign atoms have 8 bonds to each other. The plane there that the fewest bonds between the leads' atoms cross has 69% as many as in the lower crystal, counting a bond as fading from 2.6 to 2.91 Å. Other forms, in r²SCAN: 0.828 (0.02 J/m² higher) and 0.841 (0.05 J/m² higher).", "r²SCAN": 0.828, "PBEsol": 0.806, "LAK": 0.855}, {"member": "Cl", "note": "It has 12.0 per nm². From the bottom up, the repeat's layers of atoms around the Cl are 12 Cu / 12 Cu / 4 Cl / 4 Cl / 12 Cu / 12 Cu, with 2.0, 1.8, 2.8, 1.8 and 2.0 Å between their mean heights. One plane there is crossed by no bond of under 2.91 Å between the leads' atoms. In r²SCAN, PBEsol and LAK: under 1% of the channels pass, so this is tunnelling, for which the method gives only trends and orders of magnitude. Other forms, in r²SCAN: 191 (0.01 J/m² higher) and 195 (0.02 J/m² higher).", "r²SCAN": 182.0, "PBEsol": 129.0, "LAK": 200.0}, {"member": "F", "note": "It has 12.0 per nm². From the bottom up, the repeat's layers of atoms around the F are 12 Cu / 12 Cu / 8 F / 12 Cu / 12 Cu, with 2.0, 1.8, 1.8 and 2.0 Å between their mean heights. One plane there is crossed by no bond of under 2.91 Å between the leads' atoms. Other forms, in r²SCAN: 7.69 (0.01 J/m² higher) and 7.68 (0.01 J/m² higher).", "r²SCAN": 7.28, "PBEsol": 5.75, "LAK": 8.0}, {"member": "H", "note": "It has 12.0 per nm². From the bottom up, the repeat's layers of atoms around the H are 12 Cu / 12 Cu / 1 H / 12 Cu / 5 H / 11 Cu / 2 H / 12 Cu / 12 Cu, with 2.1, 1.1, 1.0, 1.1, 1.1, 1.1, 1.0 and 2.1 Å between their mean heights. The plane there that the fewest bonds between the leads' atoms cross has 88% as many as in the lower crystal, counting a bond as fading from 2.6 to 2.91 Å. Other forms, in r²SCAN: 0.201 (0.04 J/m² higher) and 0.226 (0.05 J/m² higher).", "r²SCAN": 0.268, "PBEsol": 0.244, "LAK": 0.289}, {"member": "N", "note": "It has 12.0 per nm². From the bottom up, the repeat's layers of atoms around the N are 12 Cu / 12 Cu / 3 N / 9 Cu / 3 N / 11 Cu / 2 N / 12 Cu / 12 Cu, with 2.1, 1.2, 1.1, 1.2, 1.2, 1.0, 1.2 and 2.1 Å between their mean heights. The plane there that the fewest bonds between the leads' atoms cross has 23% as many as in the lower crystal, counting a bond as fading from 2.6 to 2.91 Å. Other forms, in r²SCAN: 3.03 (0.00 J/m² higher) and 4.02 (0.01 J/m² higher).", "r²SCAN": 3.41, "PBEsol": 3.18, "LAK": 3.6}, {"member": "S", "note": "It has 12.0 per nm². From the bottom up, the repeat's layers of atoms around the S are 12 Cu / 12 Cu / 4 S + 3 Cu / 4 S + 3 Cu / 12 Cu / 12 Cu, with 2.1, 2.0, 2.2, 2.0 and 2.1 Å between their mean heights. One plane there is crossed by no bond of under 2.91 Å between the leads' atoms. Other forms, in r²SCAN: 4.41 (0.01 J/m² higher) and 4.67 (0.04 J/m² higher).", "r²SCAN": 4.55, "PBEsol": 3.68, "LAK": 5.47}, {"member": "Si", "note": "It has 12.0 per nm². From the bottom up, the repeat's layers of atoms around the Si are 12 Cu / 12 Cu / 9 Cu + 3 Si / 10 Cu + 2 Si / 9 Cu + 3 Si / 12 Cu / 12 Cu, with 2.1, 2.1, 2.1, 2.1, 2.1 and 2.1 Å between their mean heights. The plane there that the fewest bonds between the leads' atoms cross has 58% as many as in the lower crystal, counting a bond as fading from 2.6 to 2.91 Å. Other forms, in r²SCAN: 0.411 (0.01 J/m² higher) and 0.411 (0.04 J/m² higher).", "r²SCAN": 0.41, "PBEsol": 0.388, "LAK": 0.439}], "agreement": {"margin": 0.02, "all methods": {"on_each_member's_sign": {"agree": 8, "disagree": 0}, "on_each_pair's_order": {"agree": 28, "disagree": 0}}, "PBEsol against r²SCAN": {"on_each_member's_sign": {"agree": 8, "disagree": 0}, "on_each_pair's_order": {"agree": 28, "disagree": 0}, "mean_difference": -6.96, "mean_absolute_difference_as_percent_of_the_mean_size": 28.0, "mean_absolute_difference_in_changes_between_members_as_percent_of_their_mean_size": 28.9}, "LAK against r²SCAN": {"on_each_member's_sign": {"agree": 8, "disagree": 0}, "on_each_pair's_order": {"agree": 28, "disagree": 0}, "mean_difference": 2.49, "mean_absolute_difference_as_percent_of_the_mean_size": 10.0, "mean_absolute_difference_in_changes_between_members_as_percent_of_their_mean_size": 10.0}}}, {"quantity": "the least work of separation that was found, with the foreign atoms free to take either face, in J/m²", "methods_and_checks": ["Plane-wave DFT, at 0 K, with the other methods as single points. A join with foreign atoms is in the lowest form that was found with the conductors' faces free to rearrange, and not as a process would leave it. Leads of one conductor are aligned or twinned, so their clean join has no ordinary grain boundary and little or no resistance, whereas two conductors' has its own. Its values can differ twofold between nearly tied forms, or between repeats. The work of separation is the least that was found for a cut at the join, with the foreign atoms free to take any place on either face, so a fast crack may need more. The leads' atoms only relax after each such move, though that can rebuild a face. None comes from or goes to the bulk on parting, so the faces keep any vacancies of the join. Works of adhesion missed our lab check, on 12 similar pairs, nearly all with Cu. Clean cells at 0 K differed from the measurements, most of which were made hot, by 99% of their size on average (10 too high)."], "members": [{"member": "B", "note": "It has 12.0 per nm². From the bottom up, the repeat's layers of atoms around the B are 12 Cu / 12 Cu / 8 B + 8 Cu (over 1.1 Å) / 12 Cu / 12 Cu, with 2.1, 2.1, 2.1 and 2.1 Å between their mean heights. Those foreign atoms have 11 bonds to each other. The plane there that the fewest bonds between the leads' atoms cross has 64% as many as in the lower crystal, counting a bond as fading from 2.6 to 2.91 Å.", "r²SCAN": 2.4, "PBEsol": 2.64, "RPBE": 1.69}, {"member": "C", "note": "It has 12.0 per nm². From the bottom up, the repeat's layers of atoms around the C are 12 Cu / 12 Cu / 2 C / 10 Cu + 2 C / 2 C / 11 Cu + 1 C / 1 C / 12 Cu / 12 Cu, with 2.1, 1.5, 0.7, 1.1, 1.1, 0.8, 1.3 and 2.1 Å between their mean heights. Those foreign atoms have 8 bonds to each other. The plane there that the fewest bonds between the leads' atoms cross has 69% as many as in the lower crystal, counting a bond as fading from 2.6 to 2.91 Å. On parting, 10 Cu of the leads moved by over 1 Å (up to 2.8), and the work includes whatever that rebuilding gains.", "r²SCAN": 2.26, "PBEsol": 2.6, "RPBE": 1.45}, {"member": "Cl", "note": "It has 12.0 per nm². From the bottom up, the repeat's layers of atoms around the Cl are 12 Cu / 12 Cu / 4 Cl / 4 Cl / 12 Cu / 12 Cu, with 2.0, 1.8, 2.8, 1.8 and 2.0 Å between their mean heights. One plane there is crossed by no bond of under 2.91 Å between the leads' atoms. A small or negative work, as in r²SCAN, PBEsol and RPBE, is unsure, since these methods have no long-range dispersion and only r²SCAN relaxed the gap. A negative one can mean that the rearranged halves lie lower, or that the faces repel at that gap in that method.", "r²SCAN": 0.04, "PBEsol": 0.02, "RPBE": -0.03}, {"member": "F", "note": "It has 12.0 per nm². From the bottom up, the repeat's layers of atoms around the F are 12 Cu / 12 Cu / 8 F / 12 Cu / 12 Cu, with 2.0, 1.8, 1.8 and 2.0 Å between their mean heights. One plane there is crossed by no bond of under 2.91 Å between the leads' atoms.", "r²SCAN": 0.87, "PBEsol": 0.69, "RPBE": 0.22}, {"member": "H", "note": "It has 12.0 per nm². From the bottom up, the repeat's layers of atoms around the H are 12 Cu / 12 Cu / 1 H / 12 Cu / 5 H / 11 Cu / 2 H / 12 Cu / 12 Cu, with 2.1, 1.1, 1.0, 1.1, 1.1, 1.1, 1.0 and 2.1 Å between their mean heights. The plane there that the fewest bonds between the leads' atoms cross has 88% as many as in the lower crystal, counting a bond as fading from 2.6 to 2.91 Å.", "r²SCAN": 1.81, "PBEsol": 2.08, "RPBE": 1.16}, {"member": "N", "note": "It has 12.0 per nm². From the bottom up, the repeat's layers of atoms around the N are 12 Cu / 12 Cu / 3 N / 9 Cu / 3 N / 11 Cu / 2 N / 12 Cu / 12 Cu, with 2.1, 1.2, 1.1, 1.2, 1.2, 1.0, 1.2 and 2.1 Å between their mean heights. The plane there that the fewest bonds between the leads' atoms cross has 23% as many as in the lower crystal, counting a bond as fading from 2.6 to 2.91 Å. On parting, 14 Cu of the leads moved by over 1 Å (up to 3.0), and the work includes whatever that rebuilding gains.", "r²SCAN": 1.8, "PBEsol": 1.77, "RPBE": 1.11}, {"member": "S", "note": "It has 12.0 per nm². From the bottom up, the repeat's layers of atoms around the S are 12 Cu / 12 Cu / 4 S + 3 Cu / 4 S + 3 Cu / 12 Cu / 12 Cu, with 2.1, 2.0, 2.2, 2.0 and 2.1 Å between their mean heights. One plane there is crossed by no bond of under 2.91 Å between the leads' atoms. On parting, 2 Cu of the leads moved by over 1 Å (up to 2.3), and the work includes whatever that rebuilding gains.", "r²SCAN": 0.66, "PBEsol": 0.71, "RPBE": 0.22}, {"member": "Si", "note": "It has 12.0 per nm². From the bottom up, the repeat's layers of atoms around the Si are 12 Cu / 12 Cu / 9 Cu + 3 Si / 10 Cu + 2 Si / 9 Cu + 3 Si / 12 Cu / 12 Cu, with 2.1, 2.1, 2.1, 2.1, 2.1 and 2.1 Å between their mean heights. The plane there that the fewest bonds between the leads' atoms cross has 58% as many as in the lower crystal, counting a bond as fading from 2.6 to 2.91 Å. On parting, 6 Cu of the leads moved by over 1 Å (up to 2.6), and the work includes whatever that rebuilding gains.", "r²SCAN": 2.28, "PBEsol": 2.53, "RPBE": 1.69}], "agreement": {"margin": 0.05, "all methods": {"on_each_member's_sign": {"agree": 7, "disagree": 0, "too_close_to_tell": 1}, "on_each_pair's_order": {"agree": 23, "disagree": 1, "too_close_to_tell": 4}}, "PBEsol against r²SCAN": {"on_each_member's_sign": {"agree": 7, "disagree": 0, "too_close_to_tell": 1}, "on_each_pair's_order": {"agree": 24, "disagree": 0, "too_close_to_tell": 4}, "mean_difference": 0.115, "mean_absolute_difference_as_percent_of_the_mean_size": 11.4, "mean_absolute_difference_in_changes_between_members_as_percent_of_their_mean_size": 21.3}, "RPBE against r²SCAN": {"on_each_member's_sign": {"agree": 7, "disagree": 0, "too_close_to_tell": 1}, "on_each_pair's_order": {"agree": 24, "disagree": 0, "too_close_to_tell": 4}, "mean_difference": -0.576, "mean_absolute_difference_as_percent_of_the_mean_size": 38.0, "mean_absolute_difference_in_changes_between_members_as_percent_of_their_mean_size": 23.7}}}]}